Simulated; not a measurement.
{"property": "capture of carriers at a defect's level", "host": "β-Si₃N₄", "formula": "Si3N4", "space_group": "P6_3/m", "defect": "Al on a site of Si next to Si on a site of N", "symbol": "Al_Si–Si_N", "level": "(0/-1)", "lies_on": "site 2 of N's 2 kinds (3 Si at a mean 1.74 Å in the crystal)", "method": "Every value is calculated by DFT, and not measured, in our plane-wave PAW DFT code. Each is under its method's name: the screened hybrid HSE06; DD-r²SCAN, which is r²SCAN with a share of 1/ε∞ = 0.248 of unscreened exact exchange; the middle-range hybrid HISS; or plain r²SCAN, whose gap is too narrow. The cell has 168 sites, on r²SCAN's lattice, with one mean-value k-point and smooth cutoffs centred on 480 eV (HSE06 and HISS) and 510 eV (DD-r²SCAN and r²SCAN). Each charge's start came from a search of many sites, shapes and spins in r²SCAN and HSE06, on an earlier build. HSE06 relaxed those starts. To find two states that a downhill path joins, one charge's structure is then given the other charge and relaxed. Each method relaxed both states at those spins, and followed each along the line through the minima, with closed shells kept unpolarised. Lower electronic states were searched for at both minima's structures, and not at the other points. The points take a looser SCF tolerance than the default, which moved a test's energy by under 0.2 meV. Where the carrier leaves its orbital on the defect, the difference of the two curves is extended as a straight line. Levels have Kumagai and Oba's correction (Phys. Rev. B 89, 195205), and count from that method's own band edges. The ions beyond the cell are added, as a second vibration that a point charge displaces, to the relaxation energies, Huang–Rhys factors, light, barriers and cross-sections. Cross-sections follow Alkauskas, Yan and Van de Walle (Phys. Rev. B 90, 075202), on each method's anharmonic curves. All take HSE06's electron–phonon coupling with the bands within 26 meV of the edge, uncorrected for the cell's charge, and a point charge's Sommerfeld factor at HSE06's harmonic mean mass. That analysis is by our own code. There is no spin–orbit coupling, dispersion term, vibrational entropy or narrowing of the gap by vibrations.", "lab_check": {"result": "This kind missed most of the marks that were set before it was compared with measurements. Only its levels passed. The figures are HSE06's, mostly for Si, Ge and GaN, and no gate oxide or silicon nitride was checked.", "levels": "Passed in HSE06 and DD-r²SCAN, and missed in the other two. 55 of 57 were found, and missed by 0.13 eV on average (10% of the gap), and by up to 0.67. DD-r²SCAN's missed by 0.13, HISS's by 0.18 and r²SCAN's by 0.28. Differences within a host missed by 0.14 eV, which is 90% of their mean size, though those over 0.2 eV had the right sign in 93% of pairs. The only three in oxides (Ga₂O₃ and ZnO) were all about 0.4 eV too shallow (34 to 71% of their depth). HSE06's gaps of GaN and AlN are 8% too narrow, and the other hybrids' 5 to 16% too wide. Oxides' gaps may be further off.", "relaxation_energies": "Missed. 20 were too large by 0.17 eV on average (53% of the measured mean), as an offset and not a factor, and the other hybrids' were larger still. In GaN about 0.07 eV of that comes from how the measured ones are defined. Changes within a host were good to 28%, and those over 0.1 eV had the right sign in 96% of pairs. Ten phonon energies were 37% too low, largely as they leave out the ions beyond the cell.", "light": "Missed. All 16 energies were too low, by 0.45 eV on average (17%; DD-r²SCAN's missed by 12% and HISS's by 11%) and by up to 1.3 in ZnO, though changes over 0.2 eV within a host all had the right sign. Ten widths in GaN were within 11% on average, but their order was unreliable.", "cross_sections": "Missed badly. 30 of 44 got a value. The 16 that release under three times their relaxation energy were off by a median factor of 10, and by up to 10⁵. The other 14 were off by a median factor of about 6,000, and by up to 10¹⁰ or more, nearly all too low, as were all 7 at attractive centres.", "barriers": "Missed. The cross-sections' own had a value for only 11, which missed by 0.02 eV on average, or as much as their size. Of the 16 classical barriers on the curves, 8 were under 0.1 eV, and the rest were 0.12 to 2.3 eV. So a high barrier or a small cross-section here doesn't show that the real capture is slow."}, "known_error": "A random sample, of 69 levels of 25 defects, was repeated in HSE06 in a cell about twice as large, at one k-point. In gaps over 2 eV the levels moved by 0.3% of the gap on average, the relaxation energies by 1.5% of their mean and the barriers by 5% of theirs. In narrower gaps those were 1.3%, 7% and 27%, the last mostly in a few cases. Cross-sections typically moved under twofold, but at worst by over 10⁵ (in Ge). By the later, fuller set of those repeats, about one in nine distances between the minima, and one in seven Huang–Rhys factors, moved by 10% or more. Searching 26 crossings in all coordinates changed their barriers by about 20% of their mean, and lowered 5 by over 0.1 eV. In a small cell, VASP's HSE06 repeated 172 sums of the two relaxation energies to 0.3% of their mean in the wider gaps, and to 0.5% in the narrower. In one more it ended in another electronic state, and was 55% higher. A barrier that rests on an extended curve is rough. Searching 61 defects again, with three times the random moves, found a lower state at 7 of their 183 stable charges (4%).", "definitions": "Q is the mass-weighted distance along the straight line from the higher charge's minimum (x = 0) to the lower's (x = 1). A charge's relaxation energy is its energy at the other's structure above its own minimum. Its phonon energy is from the cell's curvature along Q about that minimum, and its Huang–Rhys factor counts the phonons in its relaxation. A barrier on the curves is the least classical energy at which the two states meet, with the carrier at its band's edge. Tunnelling or a crossing off the line can make a real activation energy far lower, and a repulsive centre's field adds to it. Marcus's is (released − λ)²/4λ, for the mean relaxation energy λ, where the two are within twofold. A capture is inverted if it releases more than the final charge's relaxation energy. Light's energies are vertical ones, between the level and that band's edge. They're given where they lie in the gap and both charges keep the carrier on the defect, and don't show that it glows. A width is at half height, for a Gaussian. It takes one vibration along the line for all those in the cell, and so is narrower than they would give wherever soft and stiff ones both take part. A cross-section is for direct capture by many phonons alone, into one final structure, and is the coefficient over √(3kT/m), with the density-of-states mass. It leaves out capture through excited or hydrogen-like states, other vibrations, Auger capture and light, so a real one can be far larger. The carrier is taken to be in its band, though many oxides trap holes by themselves. A host's atom between the sites, with an empty site beside it, has sometimes just swung aside by about 1 Å, with its bonds whole. A small v is a vacancy.", "notes_with_values_in_HSE06_unless_they_name_another_method": ["Some of these results are doubtful; see the notes after them."], "band_gap_eV": {"HSE06": 5.77, "DD-r²SCAN": 6.95, "HISS": 6.62, "r²SCAN": 4.99}, "level_above_valence_band_eV": {"HSE06": 3.08, "DD-r²SCAN": 3.47, "HISS": 3.44, "r²SCAN": 2.38}, "distance_between_the_minima_u½Å": {"HSE06": 2.7, "DD-r²SCAN": 2.46, "HISS": 4.7, "r²SCAN": 2.36}, "longest_move_of_an_atom_Å": {"HSE06": 0.35, "DD-r²SCAN": 0.27, "HISS": 0.74, "r²SCAN": 0.27}, "part_of_each_relaxation_energy_from_ions_beyond_the_cell_eV": 0.21, "states": [{"charge": 0, "net_spin_μB": 0, "structure_in_HSE06": "One Si lies between the sites, with 3 Si at 2.27 to 2.90 Å, 4 N at 2.34 to 2.80 Å and 1 Al at 2.69 Å. One Al lies 0.96 Å from a 4-fold site of Si, with 4 N at 1.76 to 1.99 Å and 1 Si at 2.48 Å. A 3-fold site of N is empty, 1.32 Å from the Si and 2.69 Å from the Al. Those two atoms are 2.69 Å apart.", "relaxation_energy_eV": {"HSE06": 1.23, "DD-r²SCAN": 1.25, "HISS": 1.33, "r²SCAN": 1.12}, "phonon_energy_meV": {"HSE06": 40, "DD-r²SCAN": 44, "HISS": 38, "r²SCAN": 42}, "Huang_Rhys_factor": {"HSE06": 27.0, "DD-r²SCAN": 25.0, "HISS": 31.0, "r²SCAN": 23.0}}, {"charge": -1, "net_spin_μB": 1, "structure_in_HSE06": "One Si lies between the sites, with 2 Si at 2.20 Å, 1 Al at 2.40 Å and 4 N at 2.76 to 2.82 Å. One Al lies 0.72 Å from a 4-fold site of Si, with 4 N at 1.78 to 2.25 Å and 1 Si at 2.40 Å. A 3-fold site of N is empty, 1.10 Å from the Si and 2.45 Å from the Al. Those two atoms are 2.40 Å apart.", "relaxation_energy_eV": {"HSE06": 1.42, "DD-r²SCAN": 1.35, "HISS": 1.43, "r²SCAN": 1.26}, "phonon_energy_meV": {"HSE06": 37, "DD-r²SCAN": 38, "HISS": 31, "r²SCAN": 40}, "Huang_Rhys_factor": {"HSE06": 35.0, "DD-r²SCAN": 32.0, "HISS": 41.0, "r²SCAN": 28.0}}], "electron_capture": {"reaction": "Al_Si–Si_N(0) + e⁻ → Al_Si–Si_N(-1)", "centre": "neutral", "energy_released_eV": {"HSE06": 2.69, "DD-r²SCAN": 3.48, "HISS": 3.18, "r²SCAN": 2.61}, "Marcus's_barrier_eV": {"HSE06": 0.35, "DD-r²SCAN": 0.91, "HISS": 0.59, "r²SCAN": 0.42}, "emitted_light_eV": {"HSE06": 1.27, "DD-r²SCAN": 2.13, "HISS": 1.75, "r²SCAN": 1.34}, "its_width_at_0_K_eV": {"HSE06": 0.62, "DD-r²SCAN": 0.62, "HISS": 0.55, "r²SCAN": 0.61}, "absorbed_light_that_frees_the_carrier_eV": {"HSE06": 3.92, "DD-r²SCAN": 4.73, "HISS": 4.51, "r²SCAN": 3.73}, "direct_multiphonon_cross_section_at_300_K_cm²": {"HSE06": 1.1e-18, "DD-r²SCAN": 1.6e-23, "r²SCAN": 2.5e-19}, "its_range_among_the_hybrids_in_decades": 4.8, "in_HSE06": {"coupling_eV_per_u½Å": 0.011, "coupling_taken_at": "Al_Si–Si_N(-1)", "Sommerfeld_factor_at_300_K": 1.0, "coefficient_at_300_K_cm³_per_s": 1.5e-11, "cross_section_cm²": {"150 K": 5.9e-19, "450 K": 2.4e-18}, "its_activation_energy_near_300_K_eV": 0.04}}, "hole_capture": {"reaction": "Al_Si–Si_N(-1) + h⁺ → Al_Si–Si_N(0)", "centre": "attractive", "energy_released_eV": {"HSE06": 3.08, "DD-r²SCAN": 3.47, "HISS": 3.44, "r²SCAN": 2.38}, "barrier_rests_on_an_extended_curve_in": "HSE06 and DD-r²SCAN", "barrier_on_the_curves_eV": {"HISS": "not found, as the level stops moving"}, "Marcus's_barrier_eV": {"HSE06": 0.58, "DD-r²SCAN": 0.9, "HISS": 0.78, "r²SCAN": 0.3}, "emitted_light_eV": {"HSE06": 1.85, "DD-r²SCAN": 2.22, "HISS": 2.12, "r²SCAN": 1.26}, "its_width_at_0_K_eV": {"HSE06": 0.53, "DD-r²SCAN": 0.55, "r²SCAN": 0.53}, "absorbed_light_that_frees_the_carrier_eV": {"HSE06": 4.5, "DD-r²SCAN": 4.82, "HISS": 4.87, "r²SCAN": 3.64}, "doubts_on_the_cross_section": "With the coupling at Al_Si–Si_N(-1) instead, HSE06 gives 5.9e-23 cm². An attractive centre often captures much faster through its hydrogen-like states.", "direct_multiphonon_cross_section_at_300_K_cm²": {"HSE06": 3.3e-21, "DD-r²SCAN": 2.4e-23, "r²SCAN": 1.1e-17}, "its_range_among_the_hybrids_in_decades": 2.1, "in_HSE06": {"coupling_eV_per_u½Å": 0.02, "coupling_taken_at": "Al_Si–Si_N(0)", "Sommerfeld_factor_at_300_K": 21.0, "coefficient_at_300_K_cm³_per_s": 3.8e-14, "cross_section_cm²": {"150 K": 2.1e-21, "450 K": 8.4e-21}, "its_activation_energy_near_300_K_eV": 0.04}}, "agreement_between_methods": {"the_level_lies": {"in the gap's upper half": "HSE06 and HISS", "in the gap's lower half": "DD-r²SCAN and r²SCAN"}, "the_lower_barrier_on_the_curves_is": {"the electron's": "HSE06, DD-r²SCAN and r²SCAN"}, "the_electron's_capture_is": {"inverted": "HSE06, DD-r²SCAN, HISS and r²SCAN"}, "the_hole's_capture_is": {"inverted": "HSE06, DD-r²SCAN, HISS and r²SCAN"}, "range_of_λ_among_the_hybrids_as_percent_of_its_mean": 6}, "atoms_in_HSE06": {"orbital_that_takes_the_carrier": "By Löwdin's projections at x = 0.5 and one k-point, which can make like atoms differ, it has 46% on Si1 (mostly p), 10% on N3 (mostly p), 9% on Al1 (mostly p), 7% on N2 (mostly p) and 6% on N5 (mostly p), and 2% on the half of the atoms that is furthest from the defect.", "bonds_and_near_distances_that_change_most_Å_from_0_to_-1": ["Si1–Al1 2.694 → 2.400", "N4–Al1 1.988 → 2.249", "Si2–Si1 2.329 → 2.205", "Si4–Al1 2.483 → 2.605", "Si5–N3 1.758 → 1.694", "Si6–N3 1.757 → 1.695"], "columns": "atom | place at x = 0, in Å from the defect's middle | move to x = 1, in Å | moments at x = 0 and 1, in μB | Bader charges likewise", "nearest_atoms": ["Si1 | 0.81 0.73 0.09 | -0.21 0.03 -0.10 | 0.00 0.39 | 0.70 0.45", "Al1 | -0.32 -1.71 -0.07 | 0.04 0.24 0.06 | 0.00 0.14 | 2.49 2.45", "Si2 | -0.48 1.83 -1.51 | 0.00 0.09 -0.04 | 0.00 0.04 | 2.09 1.80", "N1 | -2.08 -1.55 -0.03 | 0.01 0.01 0.00 | 0.00 0.03 | -2.41 -2.42", "N3 | 0.57 -1.16 1.43 | -0.02 -0.29 0.19 | 0.00 0.06 | -2.35 -2.38", "Si3 | -0.45 1.94 1.54 | -0.03 -0.01 -0.02 | 0.00 0.04 | 1.92 1.80", "N4 | -0.50 -3.69 -0.02 | 0.01 -0.02 0.00 | 0.00 0.00 | -2.43 -2.42", "Si4 | -2.29 -3.23 -0.02 | 0.07 0.01 0.00 | 0.00 0.01 | 3.18 3.18", "N5 | 0.85 3.04 -1.46 | -0.01 0.09 -0.06 | 0.00 0.05 | -2.36 -2.38", "N6 | 0.84 3.15 1.50 | -0.01 -0.02 0.00 | 0.00 0.05 | -2.38 -2.38", "Si5 | 2.17 -1.90 1.45 | 0.00 -0.07 0.04 | 0.00 0.01 | 3.18 3.19", "Si6 | -0.30 -0.73 2.89 | 0.01 -0.04 0.03 | 0.00 0.01 | 3.19 3.19"]}, "curves_in_HSE06": {"columns": "x | Q in u½Å | the cell's energy in eV above its own minimum, of Al_Si–Si_N(0) | of Al_Si–Si_N(-1). Brackets mark a point that the curve leaves out, as one charge's electrons are changing their state there or before it, and a dash one that wasn't obtained.", "points": ["-1.19 | -3.22 | 2.635 | –", "-0.91 | -2.47 | 1.430 | (4.200)", "-0.63 | -1.69 | 0.627 | 3.157", "-0.34 | -0.91 | 0.168 | 2.163", "0.00 | 0.00 | 0.000 | 1.219", "0.25 | 0.67 | 0.079 | 0.685", "0.75 | 2.02 | 0.620 | 0.075", "1.00 | 2.70 | 1.019 | 0.000", "1.34 | 3.62 | 1.664 | 0.133", "1.72 | 4.65 | 2.592 | 0.623", "2.06 | 5.56 | (3.702) | 1.444", "2.37 | 6.41 | (5.077) | 2.618"]}, "host_crystal": {"primitive_cell_Å": ["0.0000 0.0000 -2.9061", "3.8027 -6.5865 0.0000", "-7.6055 0.0000 0.0000"], "supercell_matrix": [[0, 2, 1], [0, 1, -1], [-4, -1, 0]], "nearest_image_Å": 13.2, "means_over_directions_in_r²SCAN": {"optical_permittivity": 4.02, "static_permittivity": 7.75, "mean_longitudinal_optical_phonon_meV": 130}, "masses_of_one_band_and_valley_in_HSE06": {"electron": {"density_of_states": 0.71, "harmonic_mean": 0.47}, "hole": {"density_of_states": 1.0, "harmonic_mean": 0.96}}}, "notes_on_the_results": {"notes_with_values_in_HSE06_unless_they_name_another_method": ["This Al_Si–Si_N(0) lies 0.90 eV above the lowest that was found at that charge, which lies on site 1 of N's 2 kinds (3 Si at a mean 1.73 Å in the crystal). The level between the two charges' lowest states, which needs a change of site, is at 3.97 eV from the valence band's edge.", "At the other charge's structure Al_Si–Si_N(0) has a lower electronic state than the one whose values are given: by 0.12 eV in DD-r²SCAN (net spin 0 μB) and 0.08 eV in HISS (net spin 0 μB).", "Al_Si–Si_N(-1) is never the lowest charge (a negative U), by at least 0.26 eV: 0 and -2 are equal at 3.71 eV from the valence band's edge, though their lowest states and its own aren't all on one kind of site.", "In the search for starts this pair at 0 and -1 lay above its separated parts at every Fermi level, so there it isn't bound, and would last only while they can't move.", "In HISS an atom ended over 0.25 Å from its start, so the values are for another structure than HSE06's.", "In HISS the level stops moving along the line before it reaches the valence band. An excited state, which an extended curve may follow, or other motions could still take it there, so this doesn't show that holes are captured slowly.", "In HISS an atom moves by over 0.6 Å, so one straight vibration describes the change only roughly."]}, "run_times": ["HSE06 relaxation and search for lower electronic states in our DFT code, 4 runs (168 atoms): 17 to 25 s each on one H100.", "HSE06 in our DFT code: both charges' relaxations, the points of both curves, and the searches for lower electronic states (168 atoms): 138 s on one H100.", "HSE06 relaxation of the perfect supercell, and band edges in the primitive cell, in our DFT code (168 atoms): 27 s on one H200.", "HSE06 electron–phonon couplings with the band edges in our DFT code (168 atoms): 104 s on one H100.", "DD-r²SCAN in our DFT code: both charges' relaxations, the points of both curves, and the searches for lower electronic states (168 atoms): 206 s on one H100.", "DD-r²SCAN relaxation of the perfect supercell, and band edges in the primitive cell, in our DFT code (168 atoms): 17 s on one H200.", "HISS in our DFT code: both charges' relaxations, the points of both curves, and the searches for lower electronic states (168 atoms): 203 s on one H100.", "HISS relaxation of the perfect supercell, and band edges in the primitive cell, in our DFT code (168 atoms): 37 s on one H200.", "r²SCAN in our DFT code: both charges' relaxations, the points of both curves, and the searches for lower electronic states (168 atoms): 621 s on 32 vCPUs (Intel Xeon 6975P-C).", "r²SCAN relaxation of the perfect supercell, and band edges in the primitive cell, in our DFT code (168 atoms): 12 s on 32 vCPUs (AMD EPYC)."]}